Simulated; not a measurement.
{"formula": "Tl2US2Br4", "space_group": "C2/m", "property": "effective masses", "method": {"name": "r²SCAN+rVV10 without spin–orbit coupling or phonons, as the bare bands' conductivity masses, averaged over each edge's carriers at 300 K", "program": "The DFT code and BoltzTraP2 26.3.1"}, "notes": ["A carrier's mass is the harmonic mean over directions.", "The distance to the next band is the least at one k-point, among the states within 0.1 eV of the edge.", "A density-of-states mass gives the effective density of states at 300 K, and can lie under the conductivity mass where a band isn't parabolic.", "Values are capped at 50 mₑ. A heavier mass is only rough, and the interpolation's noise can make it far too light.", "In reality an actinide's 5f bands are much changed by spin–orbit coupling and by correlation, which are left out, so the figures for any edge that is made of them are only a rough guide.", "Coordinates of k are in the reciprocal axes of the conventional cell.", "The remaining notes are on the crystal's structure and ground state.", "Where empty 5f levels set the gap, that in r²SCAN+rVV10 can be far narrower than a hybrid functional's, and we haven't tested it against measurement.", "With spin–orbit coupling a gap in r²SCAN+rVV10 is usually too narrow, so it needn't be nearer the real one than the gap without."], "caution": "Some of these results are doubtful; see the notes after them.", "values": {"electron_mass_mₑ": "over 50", "electron_masses_by_direction_mₑ": {"along b": "over 50", "at 9° from a": "over 50", "at 9° from the normal to the ab plane": "over 50"}, "electron_density_of_states_mass_mₑ": 29, "effective_density_of_conduction_states_at_300_K_per_cm3": 3.8e+21, "conduction_bottom_at": "zone-boundary point k = (0.5, 0.5, −0.5)", "distance_to_the_next_conduction_band_eV": 0.11, "hole_mass_mₑ": 3.5, "hole_masses_by_direction_mₑ": {"at 21° from [101]": 2.5, "at 12° from [10−1]": 3.4, "along b": 6.0}, "hole_density_of_states_mass_mₑ": 4.8, "effective_density_of_valence_states_at_300_K_per_cm3": 2.7e+20, "valence_top_at": "near k = (0.31, 0, −0.18)", "distance_to_the_next_valence_band_eV": 0.02}, "structure": {"cell": {"a": 12.373, "b": 7.365, "c": 7.64, "beta": 127.49}, "sites": [["Tl", "4i", 0.2435, 0, 0.7699], ["U", "2a", 0, 0, 0], ["S", "4i", 0.2354, 0, 0.1721], ["Br", "8j", 0.0379, 0.2574, 0.2926]], "relaxed_in": "r²SCAN+rVV10", "starting_structure": "a calculated one from the Alexandria database"}, "ground_state": {"method": "r²SCAN+rVV10", "program": "dft", "energy_above_hull_meV_per_atom": 129, "magnetic_order": "none"}, "notes_on_the_results": {"notes": ["Electrons, whose edge lies at the zone-boundary point k = (0.5, 0.5, −0.5): 57 mₑ along b, 59 at 9° from a and 210 at 9° from the normal to the ab plane, with a harmonic mean of 76. Their density-of-states mass, with all bands and valleys, is 28.6 mₑ. At the edge's own wavevector, the next band lies 0.16 eV higher. Among the states within 0.1 eV of the edge, that vertical distance falls to about 0.11 eV.", "HSE06 puts the conduction bottom at zone-boundary point k = (0.5, 0.5, 0), so the electrons' masses may differ from these.", "HSE06 puts the valence top at Γ, so the holes' masses may differ from these.", "The gap of these bands, 1.25 eV, is well under HSE06's with spin–orbit coupling, 2.14, so their edges may be other states than the real ones, or have other shapes."], "on_the_method": {"known_error": "We have no test on bands as narrow as its electrons' and holes', whose masses depend strongly on the functional, and whose real carriers often hop as small polarons."}}, "run_times": {"this_property": ["r²SCAN+rVV10 single point with band energies, 5 runs (9 atoms, 36 k-points): from 8 s (bands at 57 k-points) to 14 s (bands at 320 k-points) on 16 vCPUs (Intel Xeon), summing to 59 s.", "r²SCAN+rVV10 single point with band energies (9 atoms, 36 k-points, bands at 2 k-points): 11 s on 4 vCPUs (Intel Xeon).", "BoltzTraP2, band interpolation and Boltzmann transport (9 atoms, 7 bands, 484 irreducible k-points): 10 s on 4 vCPUs (AMD EPYC).", "Together these used 17 vCPU-minutes."]}}